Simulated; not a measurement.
{"material": "amorphous SiO₂/largely crystalline HfO₂ with an oxide layer of 75% V and 25% Nb", "family": "dipole layers between amorphous silica and largely crystalline hafnia", "design": {"dopant": "V", "codopant": "Nb", "share": 25}, "added_cations_1e14_per_cm2": {"Nb": 1.81, "V": 5.44}, "method": "Learned potentials made this structure. NEP89 quenched the two films, and PET-MAD relaxed them, and then, with every mass set to 25 u, melted the middle of the stack at 5000 K, held it at 3200 K for 4.5 ps, cooled it to 1400 K in 9 ps and then to 100 K, and relaxed it. r²SCAN at 500 eV (PAW, Γ point, dipole correction) then relaxed it for up to 12 steps, towards 0.12 eV/Å. Atoms tagged 0 stayed where the potentials put them, and those tagged 2 moved as one body. The undoped stacks' and crystalline oxides' values were calculated beforehand in the DFT code, with the same PAW files. A threshold shift is the vacuum step of a blank, which is the same stack with a layer of HfO₂, less this stack's.", "check_against_measurements": "This method missed its check: for six elements, differences between mean shifts were 0.32 V off, where 0.25 was allowed and predicting no change gives 0.44. That supports a large change's direction, and not its size. The other quantities are unchecked. No measured shift was compared for Nb. No measured shift was compared for V.", "limits": "There is no silicon channel, gate metal or fixed charge, and the layer was put at the interface by hand. The potentials have no explicit long-range electrostatics. PET-MAD's energies favour large dipoles more than r²SCAN's do, so it probably exaggerates differences between layers. The slab's free faces can set its gap. The melt's height is fixed by an assumed volume for each oxide, which the added thickness mostly repeats.", "note": "This is one small glass. Its step scatters from glass to glass by 0.6 to 1.2 V, depending on the layer, so only the mean of many is a prediction. A state's shares are as the DFT code divides it among the atoms, and another division would give other shares.", "zero_of_the_shifts": "The blank only adds HfO₂ to HfO₂, which should shift nothing, yet its vacuum step lies 0.26 ± 0.05 V from that of the stack with no layer, for an unknown cause. So the zero of these shifts is unsure by about that much, and those from the blank were mostly more negative than the measured ones.", "threshold_shift_of_all_cells_V": {"mean": -0.271, "standard_error": 0.072, "cells": 125, "mean_from_the_stack_with_no_layer": -0.012}, "r2SCAN": {"vacuum_step_hafnia_less_silica_eV": -0.946, "slab_gap_eV": 2.127, "highest_filled_state_shares": {"Si": 0.0, "O": 0.96, "Hf": 0.04, "V": 0.0, "Nb": 0.0}, "lowest_empty_state_shares": {"Si": 0.01, "O": 0.28, "Hf": 0.02, "V": 0.65, "Nb": 0.04}, "threshold_shift_V": -0.659, "largest_force_left_eV_per_angstrom": 0.133, "dopants": {"Nb": {"effective_coordination_number": 4.53, "oxygen_bond_angstrom": 1.909, "share_of_its_oxygens_on_Si": 0.22, "share_of_its_oxygens_on_Hf": 0.56}, "V": {"effective_coordination_number": 3.93, "oxygen_bond_angstrom": 1.714, "share_of_its_oxygens_on_Si": 0.13, "share_of_its_oxygens_on_Hf": 0.74}}, "Si_O_Si_bridges": 44, "oxygens_on_one_Si": 8, "O_O_bonds": 0}, "structure_from_the_learned_potentials": {"cell_angstrom": [10.5, 10.5, 30.0], "elements": "Si Si O O Si O O Si O Si Si Si O O O O Si Si O O O O Si O O O O O Si O Si O O O O O Si O Si O Si O O O O O O O O O Si O Si Si Si Si O Si O O O O O Si Si O O O O O O Si O Hf O Hf O O O O O O O O O Hf O Hf Hf O O O O O O Hf Hf O Hf Hf O O O O O O Hf Hf O Hf Hf Hf O O Hf O Hf O O Hf O Hf O O Hf Hf O Hf O O O O O O Hf O O O O Hf O Hf O O V O V O O O O V O O O O O O O O O O O O Nb O V V O V O Nb", "tags": "0110000100011010001011010101101001010110101110000001011100011110110101012221211111212112122112121111211222211121222122222222121122211122112211111111111111111111111111111111", "positions_angstrom": [[4.136, 7.156, 6.284], [7.285, 10.261, 12.309], [7.834, 3.238, 11.344], [8.192, 3.64, 8.603], [0.783, 10.255, 5.936], [3.46, 0.611, 8.968], [5.888, 6.121, 8.503], [3.886, 6.421, 11.49], [10.328, 5.417, 7.881], [1.398, 2.364, 6.43], [1.23, 7.497, 5.856], [5.093, 6.17, 14.219], [8.198, 9.694, 11.042], [1.045, 3.868, 6.006], [2.513, 2.826, 9.938], [9.166, 0.664, 8.802], [3.33, 0.616, 7.361], [4.938, 7.411, 8.9], [4.812, 5.844, 12.67], [4.761, 0.127, 6.822], [4.526, 2.466, 13.25], [8.592, 5.079, 13.068], [5.347, 4.935, 7.481], [3.526, 0.899, 11.484], [4.253, 4.158, 8.39], [6.311, 9.289, 13.136], [7.31, 9.97, 7.037], [1.25, 6.623, 9.907], [9.21, 8.44, 10.74], [4.71, 5.647, 6.165], [8.796, 3.683, 10.091], [0.608, 2.029, 7.811], [0.932, 1.259, 5.301], [1.096, 0.66, 10.077], [3.703, 7.352, 7.843], [3.407, 5.119, 10.684], [5.804, 9.42, 7.106], [4.99, 2.949, 10.669], [9.28, 5.935, 11.92], [8.168, 1.87, 6.656], [10.496, 1.493, 9.213], [9.794, 10.191, 6.533], [6.01, 0.924, 15.107], [6.278, 0.957, 11.801], [2.633, 7.31, 12.026], [0.265, 6.257, 5.412], [1.03, 7.616, 7.485], [5.348, 8.243, 6.038], [2.071, 10.156, 6.955], [5.714, 8.797, 8.609], [7.937, 3.423, 7.029], [10.072, 2.712, 10.158], [8.584, 0.428, 7.28], [2.617, 1.218, 10.184], [3.819, 3.786, 9.901], [1.15, 7.246, 11.417], [6.418, 3.913, 6.852], [10.377, 4.962, 6.319], [2.784, 7.264, 5.428], [4.654, 7.402, 10.469], [0.249, 8.616, 11.343], [9.269, 5.171, 10.482], [3.546, 3.87, 17.763], [0.256, 6.779, 8.65], [4.876, 1.786, 11.81], [8.491, 7.309, 11.672], [2.973, 2.084, 6.732], [9.51, 7.775, 9.244], [0.846, 8.879, 5.085], [0.314, 6.208, 12.342], [8.918, 4.305, 6.074], [8.166, 3.544, 12.906], [3.518, 0.257, 24.851], [10.138, 7.255, 23.387], [6.004, 2.005, 23.087], [7.249, 2.038, 20.734], [6.002, 5.504, 23.094], [2.495, 5.907, 20.287], [3.596, 0.89, 18.813], [4.297, 6.897, 17.134], [10.04, 3.815, 21.234], [6.738, 6.352, 14.385], [0.753, 9.003, 23.095], [7.576, 7.544, 20.838], [0.75, 5.506, 23.1], [8.906, 0.688, 17.754], [9.46, 5.976, 19.137], [2.225, 2.006, 24.479], [5.231, 1.339, 17.668], [8.766, 3.754, 24.856], [8.727, 2.01, 22.892], [5.952, 3.152, 16.812], [9.967, 0.285, 21.316], [3.48, 2.012, 22.895], [4.884, 0.238, 21.276], [10.138, 3.755, 23.384], [3.737, 1.845, 20.641], [10.088, 7.075, 21.287], [0.17, 2.024, 20.476], [9.214, 8.977, 20.722], [6.003, 9.004, 23.092], [0.68, 0.92, 14.414], [9.119, 7.154, 15.972], [3.478, 9.003, 22.898], [3.516, 3.754, 24.854], [8.724, 5.504, 22.899], [2.224, 5.504, 24.484], [1.867, 10.194, 19.08], [7.294, 3.983, 20.888], [6.026, 8.905, 20.808], [2.224, 9.003, 24.482], [5.118, 5.017, 17.329], [8.766, 0.258, 24.846], [8.765, 7.255, 24.857], [7.473, 9.003, 24.48], [6.92, 5.988, 17.114], [10.141, 0.255, 23.379], [6.325, 3.754, 24.905], [3.475, 5.504, 22.897], [7.475, 2.006, 24.476], [3.515, 7.254, 24.852], [4.891, 0.256, 23.381], [6.328, 0.257, 24.905], [1.075, 3.753, 24.911], [8.52, 5.555, 20.818], [7.473, 5.504, 24.482], [1.953, 10.292, 16.955], [5.135, 9.431, 14.755], [1.078, 0.256, 24.905], [1.075, 7.257, 24.915], [6.325, 7.255, 24.908], [3.35, 10.357, 14.478], [3.121, 8.53, 18.941], [9.819, 9.813, 16.283], [4.887, 3.754, 23.38], [8.727, 9.001, 22.897], [4.3, 3.813, 21.251], [8.961, 1.686, 15.919], [0.753, 2.007, 23.092], [4.888, 7.253, 23.381], [7.476, 10.269, 20.709], [0.76, 6.717, 19.436], [4.812, 7.164, 21.286], [1.974, 0.814, 20.775], [9.719, 8.382, 17.115], [8.741, 2.014, 19.438], [4.068, 5.579, 20.766], [8.449, 0.276, 13.398], [4.999, 5.446, 19.361], [4.626, 9.799, 16.844], [6.986, 0.529, 17.805], [1.875, 3.653, 17.947], [4.784, 4.889, 15.199], [0.67, 8.75, 19.911], [8.908, 9.1, 18.532], [9.485, 2.703, 13.391], [3.863, 1.941, 16.019], [1.392, 2.598, 16.681], [1.166, 5.164, 17.975], [0.247, 0.839, 18.709], [4.423, 7.586, 14.558], [5.796, 8.515, 18.884], [1.806, 3.008, 19.59], [6.728, 8.513, 15.969], [2.285, 0.91, 15.618], [5.64, 2.146, 19.559], [7.391, 6.997, 15.843], [4.431, 8.401, 17.891], [6.988, 3.27, 13.942], [9.517, 1.28, 14.369], [0.702, 7.81, 17.586], [5.475, 2.649, 14.906]]}, "structure_after_r2SCAN": {"cell_angstrom": [10.5, 10.5, 30.0], "elements": "Si Si O O Si O O Si O Si Si Si O O O O Si Si O O O O Si O O O O O Si O Si O O O O O Si O Si O Si O O O O O O O O O Si O Si Si Si Si O Si O O O O O Si Si O O O O O O Si O Hf O Hf O O O O O O O O O Hf O Hf Hf O O O O O O Hf Hf O Hf Hf O O O O O O Hf Hf O Hf Hf Hf O O Hf O Hf O O Hf O Hf O O Hf Hf O Hf O O O O O O Hf O O O O Hf O Hf O O V O V O O O O V O O O O O O O O O O O O Nb O V V O V O Nb", "tags": "0110000100011010001011010101101001010110101110000001011100011110110101012221211111212112122112121111211222211121222122222222121122211122112211111111111111111111111111111111", "positions_angstrom": [[4.136, 7.156, 6.284], [7.239, 10.133, 12.27], [7.854, 3.164, 11.344], [8.192, 3.64, 8.603], [0.783, 10.255, 5.936], [3.46, 0.611, 8.968], [5.888, 6.121, 8.503], [3.884, 6.36, 11.478], [10.328, 5.417, 7.881], [1.398, 2.364, 6.43], [1.23, 7.497, 5.856], [5.01, 5.918, 14.216], [8.168, 9.608, 11.005], [1.045, 3.868, 6.006], [2.5, 2.798, 9.929], [9.166, 0.664, 8.802], [3.33, 0.616, 7.361], [4.938, 7.411, 8.9], [4.764, 5.682, 12.642], [4.761, 0.127, 6.822], [4.533, 2.36, 13.237], [8.655, 4.965, 13.093], [5.347, 4.935, 7.481], [3.492, 0.848, 11.475], [4.253, 4.158, 8.39], [6.298, 9.105, 13.064], [7.31, 9.97, 7.037], [1.252, 6.611, 9.901], [9.204, 8.371, 10.757], [4.71, 5.647, 6.165], [8.797, 3.653, 10.092], [0.608, 2.029, 7.811], [0.932, 1.259, 5.301], [1.082, 0.625, 10.062], [3.703, 7.352, 7.843], [3.379, 5.088, 10.643], [5.804, 9.42, 7.106], [4.973, 2.89, 10.66], [9.301, 5.865, 11.95], [8.168, 1.87, 6.656], [10.499, 1.483, 9.206], [9.794, 10.191, 6.533], [6.062, 0.668, 14.994], [6.238, 0.838, 11.772], [2.646, 7.266, 12.016], [0.265, 6.257, 5.412], [1.03, 7.616, 7.485], [5.348, 8.243, 6.038], [2.071, 10.156, 6.955], [5.714, 8.797, 8.609], [7.937, 3.423, 7.029], [10.091, 2.706, 10.149], [8.584, 0.428, 7.28], [2.595, 1.191, 10.179], [3.811, 3.748, 9.889], [1.157, 7.209, 11.42], [6.418, 3.913, 6.852], [10.377, 4.962, 6.319], [2.784, 7.264, 5.428], [4.667, 7.356, 10.475], [0.239, 8.567, 11.358], [9.256, 5.136, 10.499], [3.656, 3.232, 17.918], [0.256, 6.779, 8.65], [4.859, 1.707, 11.786], [8.512, 7.244, 11.718], [2.973, 2.084, 6.732], [9.5, 7.736, 9.252], [0.846, 8.879, 5.085], [0.338, 6.153, 12.34], [8.918, 4.305, 6.074], [8.209, 3.436, 12.91], [3.554, -0.142, 24.857], [10.173, 6.856, 23.393], [6.04, 1.606, 23.093], [7.283, 1.671, 20.78], [6.037, 5.106, 23.1], [2.48, 5.551, 20.359], [3.654, 0.475, 18.831], [4.309, 6.616, 17.092], [10.056, 3.444, 21.251], [6.66, 6.02, 14.398], [0.788, 8.604, 23.101], [7.658, 7.15, 20.747], [0.786, 5.107, 23.106], [8.847, 0.363, 17.68], [9.736, 5.502, 19.112], [2.26, 1.607, 24.485], [5.184, 1.095, 17.659], [8.802, 3.355, 24.862], [8.763, 1.612, 22.897], [5.965, 2.896, 16.755], [10.018, -0.083, 21.301], [3.516, 1.613, 22.901], [4.928, -0.178, 21.292], [10.173, 3.356, 23.39], [3.872, 1.405, 20.68], [10.152, 6.73, 21.278], [0.111, 1.679, 20.387], [9.283, 8.606, 20.704], [6.038, 8.605, 23.098], [0.641, 0.646, 14.322], [9.05, 6.765, 15.993], [3.514, 8.604, 22.904], [3.551, 3.356, 24.859], [8.76, 5.105, 22.905], [2.259, 5.105, 24.49], [1.844, 9.921, 18.961], [7.38, 3.616, 20.896], [6.129, 8.469, 20.811], [2.259, 8.604, 24.488], [4.985, 4.681, 17.309], [8.802, -0.141, 24.852], [8.8, 6.856, 24.863], [7.508, 8.604, 24.486], [6.806, 5.615, 17.119], [10.176, -0.144, 23.384], [6.361, 3.355, 24.911], [3.511, 5.105, 22.903], [7.51, 1.607, 24.482], [3.551, 6.855, 24.858], [4.926, -0.143, 23.387], [6.363, -0.142, 24.911], [1.111, 3.354, 24.917], [8.705, 5.129, 20.794], [7.508, 5.105, 24.488], [1.948, 10.131, 16.856], [5.146, 9.187, 14.709], [1.113, -0.143, 24.911], [1.11, 6.858, 24.921], [6.36, 6.856, 24.914], [3.37, 10.116, 14.383], [2.999, 8.174, 18.787], [9.694, 9.509, 16.178], [4.922, 3.356, 23.386], [8.762, 8.602, 22.903], [4.306, 3.419, 21.235], [8.976, 1.451, 15.891], [0.788, 1.608, 23.098], [4.923, 6.854, 23.387], [7.519, 9.888, 20.716], [0.931, 6.443, 19.293], [4.856, 6.756, 21.289], [1.96, 0.708, 20.602], [9.661, 8.084, 17.036], [8.7, 1.631, 19.415], [4.064, 5.198, 20.789], [8.395, 0.154, 13.365], [4.902, 5.104, 19.325], [4.607, 9.511, 16.78], [6.929, 0.25, 17.704], [1.931, 3.449, 17.727], [4.647, 4.643, 15.19], [0.691, 8.443, 19.842], [8.889, 8.761, 18.477], [9.517, 2.565, 13.39], [3.913, 1.645, 15.938], [1.493, 2.477, 16.366], [1.697, 5.132, 17.714], [0.183, 0.459, 18.618], [4.399, 7.362, 14.543], [5.707, 8.224, 18.903], [1.264, 2.874, 19.161], [6.692, 8.169, 15.96], [2.294, 0.697, 15.48], [5.685, 1.768, 19.591], [7.322, 6.633, 15.865], [4.4, 8.12, 17.833], [7.03, 3.109, 13.928], [9.508, 1.107, 14.321], [0.676, 7.59, 17.472], [5.535, 2.393, 14.87]]}, "run_times": ["melt and quench of 2 cells with the learned potential PET-MAD, 64 runs (172 atoms): 3,737 to 7,446 s each on 4 vCPUs (AMD EPYC, Intel Xeon).", "r²SCAN relaxation, 128 runs (172 atoms): 113 to 1,363 s each on 16 vCPUs (AMD EPYC, Intel Xeon).", "HSE06 single point, 4 runs (172 atoms): 660 to 1,230 s each on 16 vCPUs (AMD EPYC, Intel Xeon)."]}